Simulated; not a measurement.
{"film": "amorphous In–Ga–Zn oxide (In:Ga:Zn = 4:1:1)", "defect": "one H in an oxygen vacancy", "method": "Plane-wave PAW DFT in VASP 6.6.1, with the potentials In_d, Ga_d_GW, Zn, O and H, at 450 eV, in a periodic amorphous cell of about 72 metal atoms, made self-consistent at the one k-point (¼, ¼, ¼). Each run begins with a rough one in PBEsol, which in a charged cell gives a BRMIX warning, as it starts from neutral atoms. Every run is a single point at a structure that r²SCAN relaxed in our DFT code, in a cell that a learned potential had quenched. A defect's structure is a minimum from a search about one site. It needn't be the lowest there, nor its charge the stable one. The cell has one defect for about 100 O, and a uniform background cancels any charge. Its O are matched to the perfect film's by the least movement, which also names any vacant site, and a distance from the defect is from the nearest of that site and its H. r²SCAN and LAK are meta-GGAs, and HSE06 is a screened hybrid. A quadrupole coupling, as NMR sees it, is C_Q = eQV_zz/h, where V_zz is the largest principal value in size of the electric field gradient at the nucleus, with the atoms at rest and no spin. η is that tensor's asymmetry, from 0 to 1, and near 1 the sign of C_Q means little. Q is 2.85783 for ²H, −25.58 for ¹⁷O, 772 for ¹¹⁵In, 107 for ⁷¹Ga and 122 for ⁶⁷Zn, in mb (Pyykkö, Mol. Phys. 116, 1328, 2018), the last good to 8%. The cores are frozen, so their polarisation is left out. The atoms described are any H, any hydroxyl's O, the nearest metal to any H on metal and, where electrons are trapped, the nearby metal or pair of metals whose spheres gain most s electrons in r²SCAN. Beside an H, those must also match the metals that hold the electrons in our DFT code. If that leaves no O or no metal, the most changed one is added, which is that within 4 Å whose 1s level the defect moves most, up or down. In, Ga and Zn count as bonded to O within 2.65, 2.35 and 2.5 Å, and to H within 2.45, 2.2 and 2.25, and H to O within 1.3.", "film's_making": "The film is modelled by 7 cubic, periodic and stoichiometric cells of 174 atoms, with no surface and no hydrogen of their own. A learned potential cooled each from a melt, at 10 K/ps from 1,900 to 700 K, at no pressure. 1 more of this film's cells was dropped for beginning to crystallise. r²SCAN relaxed the cells to zero pressure, though a cube keeps a shear stress of about 1 GPa, and aged them: it put a vacancy (neutral, and +2) or a proton at each O, or a hydride beside each metal atom, relaxed, undid that and relaxed again, and kept any form that was over 0.04 eV lower with no O–O or metal–metal bond. A wider search can still find lower ones. A sputtered or ALD film isn't made so, and its structure may differ.", "known_errors": "Against PySCF's r²SCAN with all electrons in 11 small molecules, the gradients at In, Ga and Zn were on average 10 to 12% too small with the usual potentials, and 2 to 4% with semicore ones, which free the next s and p shells. With either they were about 4% too small at O, and 3% too large at H. In four cells of amorphous InGaZnO₄, semicore potentials raised In's by 10%, Ga's by 9% and Zn's by 4%. No value here is corrected for that. In five defects' cells with the usual potentials, a cutoff of 600 eV or four k-points moved an element's in r²SCAN by under 1% on average. No larger cell was tried, and no second code has repeated a film.", "lab_check": "Against seven measured couplings of Zn, Ga and O in crystalline oxides and hydroxides, r²SCAN's median miss was 20%, which misses our bar of 15%, LAK's 20% and HSE06's 18%. r²SCAN's were 20 to 26% too small at three Ga, 43% at the one Zn, and up to 17% too large at three O. With semicore potentials, which we tried afterwards, its median miss was 18%. We found none at In or H, or in a film.", "series": "Quadrupole couplings: single H atoms in oxygen vacancies in amorphous In–Ga–Zn oxide (In:Ga:Zn = 4:1:1)", "cell": {"name": "cell 5, site 165, from a later search", "atoms_with_no_defect": "In48 Ga12 Zn12 O102", "side_Å": 13.17, "film's_density_g/cm³": 6.37}, "charge": "−1", "hydrogen_is": "H on metal", "metals_about_the_vacant_site_in_the_perfect_film": "In4", "atoms_within_4_Å_of_the_defect_or_described_below,_by_their_numbers_in_this_cell,_xyz_in_Å": "the vacant site: -0.09 1.88 -0.33; H 173: 0.00 0.00 0.00; In 43: 0.86 0.33 -1.55; In 17: -1.45 1.54 0.88; In 20: -0.39 3.23 -1.60; In 30: 1.02 3.71 1.31; O 124: -0.68 -1.16 -2.39; O 88: 2.74 0.12 -0.33; O 76: -0.85 0.56 2.64; O 140: 0.03 1.50 -3.15; O 138: -0.98 3.40 1.91; O 146: 2.41 3.67 -0.22; O 116: -3.07 0.32 0.22; O 127: 1.69 1.97 2.21; O 85: -0.19 5.12 -0.35; O 153: -3.08 3.21 0.07; In 25: 3.00 0.43 1.75; O 141: 2.71 1.74 -2.59; O 84: 2.02 -0.86 -2.87; O 102: 1.12 4.28 -2.81; O 152: -1.96 3.65 -2.96; In 33: -1.74 -2.87 -1.77; O 75: 2.53 -2.75 0.70; In 40: 3.13 -1.84 -1.30; In 24: -2.04 4.99 0.89; In 32: 1.42 -2.58 2.53; In 26: 3.78 2.20 -0.91; O 169: 2.16 -0.70 3.29", "about_this_form": ["In r²SCAN this form's highest filled level lies over the conduction edge or within 0.3 eV of it, so in a larger cell the band may take its electrons.", "Its H is bonded as at charge +1, and metals nearby trap the two further electrons. Except in Ga-rich films with no In, such forms nearly always lie over their site's form at +1 in HSE06, even with the Fermi level at the conduction edge."], "nuclei": [{"nucleus": "²H of atom 173", "is": "an H on metal", "neighbours_(and_how_many_O_each_metal_has)": "In at 1.80 Å (5 O), In at 2.29 Å (4 O); nearest O at 2.74 and 2.77 Å", "C_Q_MHz": {"r²SCAN": 0.048, "LAK": 0.05, "HSE06": 0.049}, "η": {"r²SCAN": 0.21, "LAK": 0.2, "HSE06": 0.22}}, {"nucleus": "¹⁷O of atom 124", "is": "the most changed O within 4 Å", "neighbours_(and_how_many_O_each_metal_has)": "In at 2.10 Å (6 O), In at 2.22 Å (6 O), In at 2.24 Å (6 O), In at 2.30 Å (5 O)", "from_the_defect_Å": 2.74, "in_the_perfect_film": "In at 2.13 Å (6 O), In at 2.27 Å (6 O), In at 2.28 Å (6 O), In at 2.35 Å (6 O)", "moved_from_there_Å": 0.22, "in_the_perfect_film_in_r²SCAN": {"C_Q_MHz": 2.67, "η": 0.95}, "C_Q_MHz": {"r²SCAN": -2.95, "LAK": -2.82, "HSE06": -3.09}, "η": {"r²SCAN": 0.49, "LAK": 0.48, "HSE06": 0.48}}, {"nucleus": "¹¹⁵In of atom 43", "is": "the nearest metal to an H on metal", "neighbours": "O at 2.11, 2.15, 2.25, 2.30 and 2.55 Å; H at 1.80 Å; nearest metal In at 3.15 Å", "from_the_defect_Å": 1.8, "in_the_perfect_film": "O at 2.13, 2.15, 2.15, 2.16, 2.27 and 2.35 Å; nearest metal In at 3.17 Å", "moved_from_there_Å": 0.2, "in_the_perfect_film_in_r²SCAN": {"C_Q_MHz": 243, "η": 0.39}, "C_Q_MHz": {"r²SCAN": -300, "LAK": -297, "HSE06": -314}, "η": {"r²SCAN": 0.82, "LAK": 0.82, "HSE06": 0.84}}, {"nucleus": "¹¹⁵In of atom 20", "is": "a metal with a share of the trapped electrons", "neighbours": "O at 2.12, 2.20, 2.28 and 2.36 Å; nearest metal In at 3.16 Å", "from_the_defect_Å": 1.87, "in_the_perfect_film": "O at 2.06, 2.11, 2.14, 2.14 and 2.26 Å; nearest metal In at 3.17 Å", "moved_from_there_Å": 0.25, "s_electrons_gained_in_r²SCAN": 0.16, "in_the_perfect_film_in_r²SCAN": {"C_Q_MHz": 155, "η": 0.61}, "C_Q_MHz": {"r²SCAN": -241, "LAK": -262, "HSE06": -260}, "η": {"r²SCAN": 0.69, "LAK": 0.62, "HSE06": 0.66}}, {"nucleus": "¹¹⁵In of atom 17", "is": "a metal with a share of the trapped electrons", "neighbours": "O at 2.10, 2.13, 2.18 and 2.47 Å; H at 2.29 Å; nearest metal In at 3.18 Å", "from_the_defect_Å": 1.85, "in_the_perfect_film": "O at 2.08, 2.12, 2.15, 2.17, 2.35 and 2.39 Å; nearest metal In at 3.07 Å", "moved_from_there_Å": 0.32, "s_electrons_gained_in_r²SCAN": 0.05, "in_the_perfect_film_in_r²SCAN": {"C_Q_MHz": 185, "η": 0.35}, "C_Q_MHz": {"r²SCAN": 262, "LAK": 258, "HSE06": 273}, "η": {"r²SCAN": 0.07, "LAK": 0.06, "HSE06": 0.05}}], "other_atoms_within_4_Å": {"columns": "the atom (and its neighbours), its distance from the defect in Å, C_Q in MHz in the perfect film in r²SCAN, the same here in r²SCAN, LAK and HSE06, and η here in r²SCAN", "rows": ["In 30 (5 O, was 6 O) 2.70 -184 -186 -185 -197 0.46", "O 88 (In4, was In3) 2.77 3.25 2.95 2.76 3.10 0.72", "O 76 (In3) 2.83 4.46 5.20 4.76 5.48 0.69", "O 140 (In4) 2.85 2.34 3.56 3.35 3.73 0.44", "O 138 (In3Zn) 2.85 2.41 2.69 2.51 2.80 0.43", "O 146 (In3) 3.07 5.41 5.26 4.87 5.58 0.53", "O 116 (In4) 3.10 -3.38 -3.36 -3.11 -3.58 0.52", "O 127 (In3) 3.10 5.24 5.12 4.66 5.44 0.33", "O 85 (In4Zn) 3.24 -0.96 1.26 1.19 1.40 0.78", "O 153 (In4) 3.30 1.88 2.14 2.00 2.45 0.40", "In 25 (5 O) 3.50 248 255 251 269 0.23", "O 141 (In4) 3.60 -3.11 -3.16 -2.90 -3.35 0.91", "O 84 (In4) 3.61 1.51 1.81 1.76 1.85 0.69", "O 102 (In4) 3.66 -1.33 -1.73 -1.62 1.87 0.96", "O 152 (In2Ga) 3.68 6.09 5.89 5.57 6.11 0.51", "In 33 (6 O) 3.79 199 203 200 213 0.56", "O 75 (In4) 3.80 1.99 1.84 1.63 2.06 0.68", "In 40 (6 O) 3.86 178 -192 -190 -201 0.84", "In 24 (6 O) 3.87 -204 -191 -190 -202 0.52", "In 32 (5 O) 3.89 371 376 369 395 0.12", "In 26 (6 O, was 5 O) 3.92 206 -198 -198 -205 0.47", "O 169 (In2Ga) 4.00 3.15 3.18 2.99 3.32 0.66"]}, "run_times": ["r²SCAN ground state, with core levels and field gradients, in VASP, 2 runs (174 atoms): 583 to 821 s each on 16 vCPUs (AMD EPYC).", "LAK ground state, with core levels and field gradients, in VASP (174 atoms): 789 s on 16 vCPUs (AMD EPYC).", "HSE06 ground state, with core levels and field gradients, in VASP (174 atoms): 3,804 s on 16 vCPUs (AMD EPYC)."]}